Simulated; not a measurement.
{"formula": "Fr3IF2", "space_group": "Immm", "property": "refractive index and optical absorption", "method": {"name": "r²SCAN+rVV10 by independent particles, moved to HSE06's gap, without excitons, local fields, phonons or spin–orbit coupling", "program": "dft", "known_error": "In our tests on 54 crystals with direct gaps over 1.2 eV, it missed the refractive index measured below the gap by 3% on average, while Abbe numbers were about a quarter too high, and absorption near the edge was often only half the measured."}, "notes": ["If p, d or f levels of I form a band edge, spin–orbit coupling mixes them, which can shrink the spread between polarisations.", "The onsets rest on HSE06's gap, which is too narrow in such halides, and leave out excitons, which lower a real edge and so take back part of that error. In our tests on five, that gap lay from 1.5 eV under the measured edge of absorption to 0.3 above it.", "The remaining notes are on the crystal's structure and ground state.", "Nearly all the compounds of Fr from which the hull is built are copies of like elements' compounds, so a missing competing phase is likelier than usual.", "The gap of a halide in r²SCAN+rVV10 is typically 25 to 35% too narrow, by our tests.", "With spin–orbit coupling a gap in r²SCAN+rVV10 is usually too narrow, so it needn't be nearer the real one than the gap without."], "caution": "Some of these results are doubtful; see the notes after them.", "values": {"refractive_index_at_long_wavelengths": 1.68, "electronic_permittivity": 2.81, "refractive_index_at_589_nm": 1.7, "refractive_index_at_589_nm_by_polarisation": {"along a": 1.71, "along b": 1.71, "along c": 1.69}, "birefringence_at_long_wavelengths": 0.017, "birefringence_at_589_nm": 0.02, "abbe_number": 35, "onset_of_direct_absorption_at_1_per_μm_eV": 4.82, "onset_above_band_gap_eV": 0.09, "onset_of_direct_absorption_at_10_per_μm_eV": 5.8, "direct_absorption_at_589_nm_per_μm": 0, "efficiency_of_an_ideal_solar_cell_0.5_μm_thick_by_direct_absorption_percent": 0.0}, "structure": {"cell": {"a": 5.166, "b": 6.036, "c": 14.973}, "sites": [["Fr", "2a", 0, 0, 0], ["Fr", "4j", 0.5, 0, 0.2871], ["I", "2c", 0.5, 0.5, 0], ["F", "4i", 0, 0, 0.1935]], "relaxed_in": "r²SCAN+rVV10", "starting_structure": "a guess, made by putting other elements into another crystal's structure, with its cell estimated from like compounds, by learned potentials and a fit to DFT's volumes"}, "ground_state": {"method": "r²SCAN+rVV10", "program": "dft", "energy_above_hull_meV_per_atom": 30, "magnetic_order": "none"}, "notes_on_the_results": {"notes": ["Every transition is moved up by 0.57 eV, which makes the least direct gap 4.74 eV, as in HSE06. That is also its band gap.", "The transition across r²SCAN+rVV10's least direct gap, at Γ, is allowed: its Kane energy 2|p|²/m is 1.59 eV, as a mean over polarisations (4.8 along a, 0.00 along b and 0.00 along c). Another strong transition lies only 0.07 eV higher, and isn't counted.", "Some polarisation reaches 1 per μm at 4.76 eV, and at 4.94 eV all of them do, a spread of 0.17 eV. By axis, it is first reached at 4.76 eV along a, 4.82 eV along b and 4.94 eV along c.", "Up to 12 eV, the mean ε₂, smoothed by 0.1 eV, has peaks of 2.8 at 7.3 eV and 1.9 at 9.6 eV.", "Spin–orbit coupling, which is left out, narrows the least direct gap by 0.38 eV, and may move the onsets by as much."]}, "run_times": {"this_property": ["HSE06 single point with band energies (6 atoms, 32 k-points, bands at 4 k-points): 19 s on 16 vCPUs (Intel Xeon).", "r²SCAN+rVV10 single point with independent-particle optics, 2 runs (6 atoms, 72 k-points): 61 s (1 k-point for the optics, 19 empty bands) and 2.1 min (40 empty bands, k·p interpolation between the k-points) on 4 vCPUs (Intel Xeon).", "Together these used 17 vCPU-minutes."]}}